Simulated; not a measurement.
{"formula": "Sr2Ni4SnSb3", "space_group": "P-4m2", "property": "plasma frequency and Fermi velocity", "method": {"name": "r²SCAN", "program": "The DFT code and BoltzTraP2 26.3.1", "known_error": "In our tests on 28 metals, its plasma frequencies missed the measured ones by 13% in the median and were mostly too high, most of all in the magnets Fe and FeSn, at 1.7 and 2.6 times the measured."}, "notes": ["BoltzTraP2 interpolated the bands from 654 irreducible k-points. The sums over the Fermi surface are at 300 K, without spin–orbit coupling. The plasma frequency is Drude's, unscreened. All electrons are taken to have one mean free path λ, which isn't calculated. Correlations that make electrons heavier are left out."], "structure": {"cell": {"a": 4.464, "c": 10.309}, "sites": [["Sr", "2g", 0, 0.5, 0.2414], ["Ni", "1a", 0, 0, 0], ["Ni", "1b", 0.5, 0.5, 0], ["Ni", "2g", 0, 0.5, 0.6266], ["Sn", "1c", 0.5, 0.5, 0.5], ["Sb", "1d", 0, 0, 0.5], ["Sb", "2g", 0, 0.5, 0.8761]], "relaxed_in": "r²SCAN", "starting_structure": "a calculated one from the Alexandria database"}, "values": {"plasma_frequency_eV": 4.27, "rms_fermi_velocity_1e5_m_per_s": 5.18, "resistivity_times_mean_free_path_1e-16_ohm_m2": 14.4, "lowest_plasma_frequency_eV": 3.07, "highest_plasma_frequency_eV": 4.75, "resistivity_times_mean_free_path_along_best_axis_1e-16_ohm_m2": 11.8, "resistivity_times_mean_free_path_along_worst_axis_1e-16_ohm_m2": 26.1}, "ground_state": {"method": "r²SCAN", "program": "dft", "energy_above_hull_meV_per_atom": 23, "magnetic_order": "none"}, "notes_on_the_results": {"notes": ["The plasma frequency is 4.75 eV in the ab plane and 3.07 along c, with a root mean square of 4.27. On their own k-mesh, these sums have 0.53 states per eV and atom at the Fermi level.", "The resistivity times λ is 11.8 × 10⁻¹⁶ Ω m² in the ab plane and 26.1 along c, with a harmonic mean of 14.4."]}, "run_times": {"this_property": ["r²SCAN single point with band energies (10 atoms, 256 k-points, bands at 50 k-points): 31 s on 4 vCPUs (AMD EPYC).", "r²SCAN single point with band energies, 6 runs (10 atoms, 256 k-points): from 16 s (bands at 105 k-points) to 37 s (bands at 320 k-points) on 16 vCPUs (AMD EPYC), summing to 3.0 min.", "BoltzTraP2, band interpolation and Boltzmann transport, 4 runs (10 atoms, 6 bands): from 4 s (50 irreducible k-points) to 6 s (654 irreducible k-points) on 4 vCPUs (Intel Xeon), summing to 18 s.", "Together these used 51 vCPU-minutes."]}}